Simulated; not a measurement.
{"formula": "Ba8Rh3F", "space_group": "R-3m", "property": "Bader charges", "method": {"name": "r²SCAN+rVV10, with Bader's analysis of the density", "program": "our DFT code", "known_error": "In our tests on over 100 crystals, our DFT code's and VASP's mean charges of an element differed by 0.01 e in the median, and by about 0.3 e at most, in perchlorates, where our DFT code's match a calculation with all the electrons."}, "notes": ["Sites are numbered by element in the order of the structure's list, and are given only where an element's atoms differ by 0.05 e or more.", "A Bader charge is not an oxidation state: in a salt it's usually smaller, and in an alloy it also counts how the atoms share the space.", "Our own script averages the atoms' charges, and gives any maximum of the density on a bond between two like atoms of a non-metal or metalloid to those atoms.", "Electrons between the atoms, as in an electride, count as an atom's unless the density has a maximum there."], "values": {"mean_charges_e": {"Ba": 0.79, "Rh": -1.75, "F": -0.91}, "charges_of_unlike_sites_e": {"Ba1": 0.83, "Ba2": 0.77}, "mean_basin_volumes_Å3": {"Ba": 43.3, "Rh": 39.2, "F": 17.5}, "electrons_outside_the_atoms_per_formula_unit": 0.13}, "structure": {"cell": {"a": 8.748, "c": 22.018}, "sites": [["Ba", "6c", 0, 0, 0.2451], ["Ba", "18h", 0.1655, 0.8345, 0.5727], ["Rh", "9d", 0.5, 0, 0.5], ["F", "3b", 0, 0, 0.5]], "relaxed_in": "r²SCAN+rVV10", "starting_structure": "a calculated one from the Alexandria database"}, "ground_state": {"method": "r²SCAN+rVV10", "program": "our DFT code", "energy_above_hull_meV_per_atom": 49, "magnetic_order": "none"}, "notes_on_the_results": {"notes": ["The density has maxima away from the nuclei, whose 0.13 electrons per formula unit belong to no atom."]}, "run_times": {"this_property": ["Our DFT code, r²SCAN+rVV10 single point with Bader charges (12 atoms, 6×6×6 k-mesh): 24 s on 16 vCPUs (AMD EPYC)."]}}